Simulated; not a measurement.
{"material": "amorphous Ga₀.₉Zr₀.₁O₁.₅₅ on GaSb", "family": "amorphous insulators on silicon, germanium and other cubic channels", "design": {"channel": "GaSb", "host": "Ga", "guest": "Zr", "share": 0.1, "nitrogen": 0}, "what": "one cell of amorphous Ga₀.₉Zr₀.₁O₁.₅₅", "formula": "Ga42Zr5O73", "method": "Quenched from the melt with the learned potential PET-MAD, which also gave the vibrations, and relaxed with its cell in r²SCAN (our DFT code). The gap with vibrations is from one snapshot, so its difference from the gap at rest is noisy. A gap is at Γ. It passes over one filled level for every 20 anions, and up to as many empty ones that are spread over fewer than ten atoms. The optical permittivity is from r²SCAN in VASP.", "check_against_measurements": {"summary": "This method failed its check, against internal photoemission from one group on 12 channels and photoemission from seven groups on silicon. Between channels, a change in the insulator's conduction edge over the channel's valence edge was 0.68 eV off (root mean square), where 0.5 was allowed and predicting no change gives 0.70. A change of insulator was 0.69 eV off for electrons, against 0.64, and 0.87 for holes, against 0.92. Without silica, both were about twice as far off as predicting no change. Against internal photoemission, the conduction edges of insulators other than silica lay 0.5 eV too low on silicon, on average, and 0.5 eV too high on germanium. Barriers for holes were 0.7 eV too high on average, and Al₂O₃'s and HfO₂'s on silicon 0.9 to 2.3 eV too high. Nine of the alloy channels weren't compared, SiGe among them. The channel's gap, which the barrier for electrons subtracts, is unchecked, as are the density, the permittivity and the bonds.", "properties": {}}, "caveats": ["By our own rule, a cell is partly crystallised if its cations' strongest Bragg peak is over half a perfect crystal's. Glassy ones have 0.15 to 0.4 of it, and some lie between.", "The hybrid's gaps of these glasses can miss those of real films by about 2 eV either way. Silica's is 9.9 eV against a measured 8.9 (Afanas'ev and Stesmans, 2000)."], "quench_ps": 15.0, "partly_crystallised": false, "density_g_cm3": 4.866, "optical_permittivity_zz": 3.406, "gap_ev": {"r2scan": 3.037, "hse06": 4.175, "dielectric_dependent_pbe0": 5.349, "dielectric_dependent_pbe0_with_vibrations": 5.053}, "cations": {"Ga": {"anions_around": 4.405, "median_bond_angstrom": 1.879}, "Zr": {"anions_around": 6.2, "median_bond_angstrom": 2.129}}, "largest_force_left_ev_angstrom": 0.019, "structure_from_learned_potential": {"lattice_angstrom": [[11.626, 0.0, 0.0], [0.0, 11.626, 0.0], [0.0, 0.0, 11.626]], "sites_fractional": [["O", 0.8485, 0.4975, 0.9559], ["Ga", 0.9877, 0.5744, 0.3161], ["Ga", 0.9111, 0.2699, 0.4493], ["Ga", 0.7739, 0.5163, 0.8181], ["Zr", 0.2497, 0.7462, 0.7579], ["O", 0.3197, 0.5222, 0.0455], ["O", 0.4072, 0.2859, 0.6097], ["O", 0.8892, 0.3669, 0.5736], ["O", 0.8934, 0.5393, 0.1915], ["Ga", 0.9582, 0.5535, 0.0503], ["O", 0.1308, 0.5216, 0.3617], ["Ga", 0.0908, 0.2947, 0.0718], ["O", 0.281, 0.4959, 0.5613], ["O", 0.8271, 0.0668, 0.1488], ["Ga", 0.7628, 0.7491, 0.6825], ["Ga", 0.6133, 0.9492, 0.6606], ["O", 0.8737, 0.8557, 0.7339], ["Ga", 0.1849, 0.5757, 0.9768], ["O", 0.1748, 0.338, 0.7339], ["Ga", 0.6572, 0.8556, 0.9223], ["O", 0.2199, 0.2747, 0.9766], ["O", 0.434, 0.6686, 0.761], ["O", 0.802, 0.1657, 0.4138], ["O", 0.5888, 0.2155, 0.7784], ["O", 0.2956, 0.0865, 0.2302], ["O", 0.0883, 0.4623, 0.0474], ["Ga", 0.1527, 0.0365, 0.1963], ["O", 0.5231, 0.598, 0.5048], ["Ga", 0.4751, 0.699, 0.6086], ["O", 0.5014, 0.3909, 0.3909], ["O", 0.4527, 0.8841, 0.4164], ["O", 0.0793, 0.7719, 0.479], ["Ga", 0.5233, 0.344, 0.1778], ["O", 0.7049, 0.269, 0.9611], ["O", 0.4119, 0.8716, 0.1496], ["O", 0.0671, 0.1195, 0.0918], ["O", 0.6787, 0.9724, 0.8071], ["O", 0.6086, 0.9891, 0.2531], ["Ga", 0.172, 0.4854, 0.6866], ["Ga", 0.3912, 0.8054, 0.2974], ["O", 0.6565, 0.2961, 0.5668], ["O", 0.3225, 0.8961, 0.788], ["Ga", 0.9377, 0.0522, 0.0338], ["Ga", 0.3476, 0.3622, 0.0079], ["Ga", 0.8219, 0.0143, 0.4667], ["O", 0.0865, 0.99, 0.3389], ["Ga", 0.5451, 0.6316, 0.8624], ["Ga", 0.8533, 0.3288, 0.9474], ["Ga", 0.5519, 0.0028, 0.403], ["O", 0.5008, 0.318, 0.0211], ["O", 0.8152, 0.3649, 0.7891], ["O", 0.8443, 0.3021, 0.1204], ["O", 0.5041, 0.9042, 0.9487], ["Ga", 0.7823, 0.2818, 0.6619], ["O", 0.3139, 0.7299, 0.5875], ["O", 0.2417, 0.7535, 0.3352], ["Ga", 0.755, 0.9388, 0.2091], ["Ga", 0.9872, 0.8288, 0.6011], ["O", 0.6115, 0.0894, 0.0331], ["O", 0.2922, 0.1603, 0.7964], ["O", 0.4872, 0.0445, 0.6502], ["O", 0.3663, 0.3422, 0.1796], ["Ga", 0.3757, 0.3859, 0.4865], ["Ga", 0.0927, 0.8259, 0.0152], ["O", 0.0664, 0.0957, 0.7778], ["Ga", 0.54, 0.1952, 0.6095], ["Ga", 0.8345, 0.7425, 0.3862], ["O", 0.0012, 0.2748, 0.9367], ["O", 0.8288, 0.9063, 0.3432], ["O", 0.9859, 0.9228, 0.9549], ["O", 0.1032, 0.8029, 0.7076], ["Zr", 0.2006, 0.6489, 0.4765], ["O", 0.9618, 0.9908, 0.5516], ["Ga", 0.2893, 0.2361, 0.2604], ["O", 0.6913, 0.867, 0.0783], ["Ga", 0.6727, 0.1201, 0.8844], ["Ga", 0.9122, 0.5258, 0.5746], ["O", 0.8396, 0.0962, 0.9124], ["Zr", 0.5905, 0.5632, 0.3522], ["Zr", 0.9142, 0.0236, 0.77], ["O", 0.1344, 0.8808, 0.1565], ["O", 0.6262, 0.2407, 0.2337], ["Ga", 0.1166, 0.3546, 0.363], ["O", 0.4058, 0.392, 0.848], ["Ga", 0.5449, 0.9605, 0.1046], ["Ga", 0.5654, 0.3424, 0.8796], ["O", 0.5655, 0.496, 0.1752], ["Ga", 0.3329, 0.3042, 0.7459], ["O", 0.8846, 0.5852, 0.4344], ["Ga", 0.8285, 0.4014, 0.2402], ["O", 0.716, 0.4172, 0.348], ["O", 0.2436, 0.7628, 0.9578], ["O", 0.8161, 0.5943, 0.6885], ["O", 0.0664, 0.5626, 0.6001], ["Ga", 0.0959, 0.8299, 0.3155], ["O", 0.6074, 0.792, 0.6437], ["O", 0.2187, 0.0311, 0.5582], ["Ga", 0.1313, 0.2222, 0.8444], ["O", 0.0523, 0.673, 0.0084], ["O", 0.2662, 0.307, 0.403], ["O", 0.6192, 0.4926, 0.8471], ["O", 0.139, 0.2876, 0.2212], ["Ga", 0.3894, 0.8103, 0.001], ["O", 0.0597, 0.2188, 0.4584], ["O", 0.4864, 0.6782, 0.0036], ["Ga", 0.0919, 0.0651, 0.4797], ["O", 0.533, 0.1555, 0.4442], ["O", 0.8435, 0.7796, 0.5415], ["Ga", 0.719, 0.1876, 0.1141], ["O", 0.9724, 0.7327, 0.2828], ["O", 0.4466, 0.6558, 0.2684], ["O", 0.6745, 0.9833, 0.5178], ["Ga", 0.4445, 0.5851, 0.1261], ["O", 0.6989, 0.6876, 0.3311], ["Zr", 0.3149, 0.0303, 0.6912], ["Ga", 0.6332, 0.2802, 0.3995], ["O", 0.686, 0.718, 0.8474], ["O", 0.9544, 0.3768, 0.3397], ["O", 0.198, 0.578, 0.8158], ["O", 0.8172, 0.1304, 0.6774]]}, "structure_after_r2scan": {"lattice_angstrom": [[11.396, 0.04, 0.021], [0.04, 11.642, 0.12], [0.021, 0.12, 11.712]], "sites_fractional": [["O", 0.8543, 0.5016, 0.9544], ["Ga", 0.9763, 0.5735, 0.3231], ["Ga", 0.9025, 0.2757, 0.4608], ["Ga", 0.7754, 0.5213, 0.8195], ["Zr", 0.2595, 0.7496, 0.7555], ["O", 0.3217, 0.517, 0.0389], ["O", 0.4074, 0.293, 0.6046], ["O", 0.8673, 0.3701, 0.5784], ["O", 0.8873, 0.5414, 0.1947], ["Ga", 0.9573, 0.5544, 0.0574], ["O", 0.1259, 0.5222, 0.3623], ["Ga", 0.0843, 0.2843, 0.0757], ["O", 0.2779, 0.4957, 0.5592], ["O", 0.8328, 0.0634, 0.1478], ["Ga", 0.7608, 0.758, 0.6846], ["Ga", 0.5868, 0.9519, 0.6662], ["O", 0.8855, 0.8536, 0.7365], ["Ga", 0.1812, 0.56, 0.9726], ["O", 0.1792, 0.3381, 0.7387], ["Ga", 0.6577, 0.86, 0.9241], ["O", 0.2221, 0.27, 0.984], ["O", 0.4333, 0.6577, 0.7537], ["O", 0.7983, 0.1697, 0.412], ["O", 0.6131, 0.2254, 0.7803], ["O", 0.3029, 0.0858, 0.2324], ["O", 0.0811, 0.4513, 0.0431], ["Ga", 0.1599, 0.0322, 0.1979], ["O", 0.5223, 0.5953, 0.4998], ["Ga", 0.4747, 0.6979, 0.6012], ["O", 0.5027, 0.3907, 0.384], ["O", 0.4555, 0.8711, 0.4143], ["O", 0.0768, 0.7723, 0.4868], ["Ga", 0.5291, 0.3461, 0.1793], ["O", 0.7192, 0.2669, 0.9673], ["O", 0.4089, 0.8707, 0.1512], ["O", 0.0726, 0.1127, 0.0913], ["O", 0.6722, 0.9732, 0.8039], ["O", 0.6061, 0.9901, 0.251], ["Ga", 0.1738, 0.485, 0.6891], ["Ga", 0.3901, 0.7986, 0.2959], ["O", 0.6465, 0.275, 0.5604], ["O", 0.3532, 0.8855, 0.769], ["Ga", 0.943, 0.0445, 0.0324], ["Ga", 0.3525, 0.3554, 0.0083], ["Ga", 0.8132, 0.0175, 0.4705], ["O", 0.0876, 0.9895, 0.3387], ["Ga", 0.544, 0.6357, 0.8607], ["Ga", 0.8628, 0.3348, 0.9442], ["Ga", 0.5451, 0.9974, 0.399], ["O", 0.5107, 0.3203, 0.0237], ["O", 0.8164, 0.3708, 0.7892], ["O", 0.8685, 0.3027, 0.12], ["O", 0.5032, 0.9107, 0.9534], ["Ga", 0.7581, 0.277, 0.6763], ["O", 0.3097, 0.7242, 0.5845], ["O", 0.2389, 0.7497, 0.3378], ["Ga", 0.7548, 0.9375, 0.2095], ["Ga", 0.9905, 0.8389, 0.6019], ["O", 0.6142, 0.0916, 0.0336], ["O", 0.297, 0.1546, 0.8002], ["O", 0.4623, 0.0493, 0.6508], ["O", 0.3692, 0.3391, 0.1783], ["Ga", 0.3762, 0.3911, 0.4818], ["Ga", 0.1011, 0.8218, 0.0194], ["O", 0.0887, 0.0859, 0.7754], ["Ga", 0.5176, 0.1795, 0.5799], ["Ga", 0.828, 0.7487, 0.3935], ["O", 0.0037, 0.2601, 0.932], ["O", 0.8221, 0.912, 0.3485], ["O", 0.9955, 0.9189, 0.9542], ["O", 0.1293, 0.8578, 0.7012], ["Zr", 0.1956, 0.6438, 0.4768], ["O", 0.9608, 0.9969, 0.5497], ["Ga", 0.2918, 0.2348, 0.264], ["O", 0.694, 0.8674, 0.0791], ["Ga", 0.6779, 0.118, 0.8861], ["Ga", 0.9042, 0.5246, 0.5806], ["O", 0.8421, 0.0803, 0.9101], ["Zr", 0.5931, 0.5625, 0.3477], ["Zr", 0.9238, 0.0218, 0.7688], ["O", 0.1367, 0.8775, 0.1603], ["O", 0.6407, 0.2451, 0.23], ["Ga", 0.1134, 0.3542, 0.3623], ["O", 0.4095, 0.3817, 0.8475], ["Ga", 0.5432, 0.9641, 0.105], ["Ga", 0.5728, 0.3437, 0.8818], ["O", 0.5717, 0.4978, 0.1711], ["Ga", 0.3407, 0.2947, 0.7436], ["O", 0.8756, 0.5914, 0.4434], ["Ga", 0.8307, 0.396, 0.2378], ["O", 0.7179, 0.417, 0.3466], ["O", 0.2455, 0.7786, 0.948], ["O", 0.8119, 0.6019, 0.6901], ["O", 0.0616, 0.5628, 0.6062], ["Ga", 0.0931, 0.8291, 0.3187], ["O", 0.6007, 0.7954, 0.6434], ["O", 0.2263, 0.0472, 0.5469], ["Ga", 0.1417, 0.2198, 0.8495], ["O", 0.0621, 0.6678, 0.0188], ["O", 0.2666, 0.3102, 0.401], ["O", 0.6199, 0.4967, 0.8538], ["O", 0.1359, 0.2822, 0.2245], ["Ga", 0.3893, 0.8143, 0.004], ["O", 0.0546, 0.2235, 0.4626], ["O", 0.4841, 0.6806, 0.0005], ["Ga", 0.0912, 0.0701, 0.4733], ["O", 0.5178, 0.1528, 0.421], ["O", 0.8381, 0.7935, 0.5444], ["Ga", 0.7286, 0.187, 0.1115], ["O", 0.9668, 0.7344, 0.2903], ["O", 0.4426, 0.6497, 0.2631], ["O", 0.6612, 0.9938, 0.5243], ["Ga", 0.4449, 0.5825, 0.1215], ["O", 0.6953, 0.6944, 0.3284], ["Zr", 0.258, 0.0168, 0.7048], ["Ga", 0.6383, 0.2746, 0.3954], ["O", 0.6851, 0.7245, 0.8473], ["O", 0.9499, 0.383, 0.3479], ["O", 0.1925, 0.5825, 0.8147], ["O", 0.8319, 0.1362, 0.6822]]}, "run_times": ["r²SCAN and HSE06 on the channel's crystal in our DFT code (8 atoms): 64 s on 16 vCPUs (AMD EPYC).", "melt, quench and vibrations of the glass with PET-MAD, 6 runs (120 atoms): 2,066 to 2,532 s each on 4 vCPUs (AMD EPYC).", "r²SCAN relaxation of the glass in our DFT code, 6 runs (120 atoms): 149 to 357 s each on 16 vCPUs (AMD EPYC, Intel Xeon).", "levels of the glass in our DFT code, once with HSE06 and twice with dielectric-dependent PBE0, 6 runs (120 atoms): 392 to 522 s each on 16 vCPUs (AMD EPYC).", "melt and quench of the insulator on the channel with PET-MAD, 10 runs (281 atoms): 713 to 1,673 s each on 16 vCPUs (AMD EPYC, Intel Xeon).", "r²SCAN relaxation of the stack in our DFT code, 10 runs (281 atoms): 298 to 769 s each on 16 vCPUs (AMD EPYC, Intel Xeon)."]}